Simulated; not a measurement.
{"formula": "Ag2Mn2GeS6", "space_group": "C2/m", "property": "dielectric response", "method": {"name": "r²SCAN finite displacements for the vibrations and the Born charges, by forces and Berry phases, and PBEsol+U (U = 3.9 eV on Mn) perturbation theory for the electronic permittivity, at 0 K, in its magnetic order and averaged over that order's domains", "program": "dft", "known_error": "In our tests on magnetic insulators, nearly all with a U, PBEsol's electronic permittivity on its own structures was typically 17% above the measured one (17 crystals, whose mean errors ran from 5 to 40%), and in CrN, where it stood in as it does here, both permittivities were about 35% above those of one measured film."}, "notes": ["The remaining notes are on the crystal's structure and ground state.", "r²SCAN can choose the wrong magnetic order, or give one to a crystal that really has none."], "caution": "Some of these results are doubtful; see the notes after them.", "structure": {"cell": {"a": 6.373, "b": 10.261, "c": 6.699, "beta": 101.33}, "sites": [["Ag", "4g", 0, 0.1573, 0], ["Mn", "4h", 0, 0.3362, 0.5], ["Ge", "2c", 0, 0, 0.5], ["S", "4i", 0.7068, 0, 0.6958], ["S", "8j", -0.184, 0.1676, 0.2897]], "relaxed_in": "r²SCAN", "starting_structure": "a calculated one from the Alexandria database"}, "values": {"static_permittivity": null, "electronic_permittivity": null, "ionic_permittivity": null, "refractive_index": null, "principal_refractive_indices": null, "birefringence": null, "reflectance_below_the_gap": null, "electronic_polarisability_Å3_per_formula_unit": null, "static_permittivity_tensor": null, "electronic_permittivity_tensor": null, "born_charges_e": null, "infrared_active_frequencies_cm-1": null, "permittivity_that_each_adds": null, "other_optical_frequencies_cm-1": null, "highest_polar_longitudinal_frequency_cm-1": null}, "ground_state": {"method": "r²SCAN", "program": "dft", "energy_above_hull_meV_per_atom": 61, "magnetic_order": "antiferromagnetic"}, "notes_on_the_results": {"notes": ["Perturbation theory here doesn't take r²SCAN with spin, so the electronic permittivity is PBEsol+U's, on the same structure. HSE06 gave no electronic permittivity. The response to a field didn't converge with the k-points of our usual mesh, and no finer one was run. So PBEsol stood in for HSE06, with a U of 3.9 eV on Mn. In our tests PBEsol+U's value was 8 to 34% above HSE06's in seven magnets, and 81% in one with a narrow gap, so it doesn't compare well with another crystal's in HSE06.", "The numbers that follow are only as calculated, and are too unsure to count as results. In PBEsol+U the least direct gap is only 0.20 eV, under our limit of 0.3 eV, below which the response to a field may not be converged.", "Electronic permittivity ε∞, with the ions held: 25.36 along b, and from 14.78 to 26.00 in the plane of a and c, with a mean of 22.05. Well below the gap and above the vibrations, the mean gives a refractive index of 4.696, and the birefringence is 1.255.", "Born charges in e, as means over directions: Ag +1.01 (principal values +0.74, +0.96 and +1.32), Mn +2.35 (principal values +0.80, +2.70 and +3.56), Ge +4.12 (principal values +2.02, +4.81 and +5.54), S1 −1.30 (principal values −1.94, −1.39 and −0.57), S2 −2.06 (principal values −2.97, −2.04 and −1.18).", "Static permittivity, with the ions free and the cell held: 36.0 along b, and from 22.2 to 34.2 in the plane of a and c, with a mean of 30.8. Of the 8.73 that the ions add to the mean permittivity, 1.80 comes from the vibration at 202 cm⁻¹ (kinetic energy 70% S, 13% Ge and 10% Mn), 1.70 from that at 43 cm⁻¹ (61% Ag, 16% S, 12% Ge and 10% Mn) and 1.06 from that at 34 cm⁻¹ (63% Ag, 19% S and 12% Mn). The polar vibrations' mean frequency, weighted by what each adds and taken over inverse squares, is 66 cm⁻¹.", "Optical vibrations at Γ, without the longitudinal shift, run from 34 to 349 cm⁻¹, and number 30. The lowest optical vibration's kinetic energy is 63% Ag, 19% S and 12% Mn, and the highest one's 49% S and 44% Mn. With the field that a long polar wave brings, the highest frequency in any direction is 353 cm⁻¹.", "A comparison in PBEsol, with a U of 3.9 eV on Mn, on the crystal relaxed again, gave no result. In PBEsol+U the crystal has no gap, so it screens a steady field completely. That relaxation, and any run in PBEsol with phonons or Berry phases, count in this record's times, but not in its values.", "The remaining notes are on the crystal's structure and ground state.", "The crystal's relaxation moved far from the starting structure.", "Without a U, the gap in r²SCAN of a compound with moments on an open d shell can be several times too narrow."]}, "run_times": {"this_property": ["r²SCAN finite-difference Γ-point phonons with their ground state (22 atoms, 100 k-points, spin-polarised): 33 min on 16 vCPUs (AMD EPYC).", "r²SCAN single point with Berry-phase polarisation, 34 runs (22 atoms, 120 k-points, spin-polarised): 54 s to 2.5 min each on 16 vCPUs, summing to 57 min.", "HSE06 single point (22 atoms, 24 k-points, spin-polarised): 2.5 min on 16 vCPUs (Intel Xeon).", "HSE06 DFPT permittivity and Born charges with their ground state (22 atoms, 24 k-points, spin-polarised): 95 min on 32 vCPUs (Intel Xeon).", "PBEsol+U single point, 6 runs (22 atoms, spin-polarised): from 10 s (12 k-points, light settings) to 26 s (24 k-points) on 4 vCPUs, summing to 1.7 min.", "PBEsol+U single point, 2 runs (22 atoms, spin-polarised): 21 s (100 k-points) and 46 s (240 k-points) on 16 vCPUs.", "PBEsol+U search for the lowest filling of the orbitals, 3 runs (22 atoms, 8 k-points, spin-polarised, light settings): 20 to 25 s each on 4 vCPUs, summing to 69 s.", "PBEsol+U single point with band energies, 4 runs (22 atoms, spin-polarised): from 46 s (100 k-points, bands at 45 k-points) to 1.9 min (240 k-points, bands at 298 k-points) on 16 vCPUs, summing to 5.0 min.", "PBEsol+U DFPT permittivity and Born charges with their ground state (22 atoms, 100 k-points, 140-point k-mesh for the density and further k-points of its own for the field's response, spin-polarised): 9.9 min on 32 vCPUs (Intel Xeon).", "PBEsol+U relaxation, 2 runs (22 atoms, spin-polarised): 36 s (60 k-points, 8 steps) and 44 s (100 k-points, 4 steps) on 16 vCPUs (AMD EPYC).", "Together these used 83 vCPU-hours."]}}